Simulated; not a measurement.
{"formula": "IrPd2Pt", "space_group": "P4mm", "property": "electric field gradients and quadrupole couplings", "method": {"name": "r²SCAN", "program": "our DFT code", "known_error": "These runs use our DFT code's usual PAW data, as the ground state did."}, "notes": ["The gradients are for atoms at rest. Vzz is the tensor's principal value of largest size. A coupling is the size of eQVzz/h, for the isotope's tabulated quadrupole moment Q (Stone, IAEA, INDC(NDS)-0833, 2021). A site's number counts its element's sites in the structure's order.", "Spin–orbit coupling is left out, which can move the gradients at and beside Ir and Pt. In our tests it moved some heavy elements' by next to nothing, and Bi's in Bi₂Se₃ by over half.", "We haven't compared a gradient at Pt with measurement, so the known error doesn't cover it.", "The gradients are those of the magnetic state, whose order, uneven filling of the orbitals or slight distortion can give a site a gradient or an asymmetry that the structure's symmetry forbids. Where it makes a site's atoms differ, the largest is given. An NQR line leaves out the hyperfine field of that order, which would split it.", "The remaining notes are on the crystal's structure and ground state.", "The magnetic orders were compared without spin–orbit coupling, which is strong on Ir, and can change which is lowest."], "caution": "Some of these results are doubtful; see the notes after them.", "structure": {"cell": {"a": 2.764, "c": 7.763}, "sites": [["Ir", "1a", 0, 0, 0], ["Pd", "1a", 0, 0, 0.5004], ["Pd", "1b", 0.5, 0.5, 0.7567], ["Pt", "1b", 0.5, 0.5, 0.2428]], "relaxed_in": "r²SCAN", "starting_structure": "a calculated one from the Alexandria database"}, "values": {"sites": {"Ir": {"Vzz_1e21_V_per_m2": 0.77, "asymmetry": 0.0, "Vzz_axis": "along c", "isotope": "191Ir", "quadrupole_coupling_size_MHz": 15.3, "highest_NQR_line_MHz": 7.64}, "Pd1": {"Vzz_1e21_V_per_m2": 0.87, "asymmetry": 0.0, "isotope": "105Pd", "quadrupole_coupling_size_MHz": 13.9, "highest_NQR_line_MHz": 4.16}, "Pd2": {"Vzz_1e21_V_per_m2": 1.76, "asymmetry": 0.0, "isotope": "105Pd", "quadrupole_coupling_size_MHz": 28.0, "highest_NQR_line_MHz": 8.41}, "Pt": {"Vzz_1e21_V_per_m2": -0.57, "asymmetry": 0.0}}}, "ground_state": {"method": "r²SCAN", "program": "our DFT code", "energy_above_hull_meV_per_atom": 88, "magnetic_order": "ferromagnetic", "kind_of_order_is_decided_in_this_method": false}, "notes_on_the_results": {"notes": ["At Ir, a coarser mesh of k-points changes the gradient by 15%.", "By Löwdin's projections in our DFT code, Ir's d orbitals hold 7.86 electrons, and dxy + dx²−y² − (dxz + dyz)/2 − dz² is −0.01, with z along the axis of Vzz. These counts move charge from anions to cations, so they compare only between sites with like neighbours, and to about 0.03 electron. A positive imbalance makes Vzz more positive, but uneven p orbitals, which aren't counted, often outweigh it.", "The gradient at Pd1, Pd2 and Pt is what is left of large parts that cancel. In our repeats of gradients over 0.3 × 10²¹ V/m² that passed our other checks, our DFT code's and VASP's sizes differed by over a quarter at 3 of 36 sites of Pd.", "The gradient at Ir is less sure than the known error says.", "At Pd1, Pd2 and Pt, a coarser mesh of k-points may change the gradient by up to a quarter, or by 0.04 × 10²¹ V/m² where it is small.", "The remaining notes are on the crystal's structure and ground state.", "The magnetic order is undecided, since the lowest states are too close to rank with confidence. DFT often gives a metal weak moments that the real one lacks, so this one's may not be real.", "Spin–orbit coupling takes the ground state's largest spin moment from 0.43 to 0.09 μB."]}, "run_times": {"this_property": ["Our DFT code, r²SCAN single point with electric field gradients (4 atoms, 16,000 k-points, spin-polarised): 1.8 min on 16 vCPUs (Intel Xeon).", "Our DFT code, r²SCAN single point with electric field gradients on a coarser k-mesh as a check (4 atoms, 6,776 k-points, spin-polarised): 1.8 min on 4 vCPUs (Intel Xeon).", "Our DFT code, r²SCAN single point (4 atoms, 3,468 k-points, spin-polarised): 3.1 min on 4 vCPUs (AMD EPYC).", "Together these used 49 vCPU-minutes."]}}